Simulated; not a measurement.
{"formula": "Sc6Co2Ag", "space_group": "Immm", "property": "altermagnetism and spin splitting", "method": {"name": "r²SCAN", "program": "dft", "known_error": "Its classing of a given order agreed with a second analysis for all 137 antiferromagnets in our tests, so it is as sure as the calculated order and structure."}, "notes": ["The remaining notes are on the crystal's structure and ground state.", "r²SCAN puts the magnetic metals Cr, Fe and Co too low in energy beside many of their compounds, so one that has been made can seem unstable, most of all where that element is among its competing phases.", "r²SCAN can give a metal moments that are too large, or that the real one lacks, and can choose the wrong order."], "caution": "The crystal's structure or ground state is in some doubt; see the notes after the results.", "values": {"is_altermagnet": false, "largest_spin_moment_within_a_sphere_μB": 0.64}, "structure": {"cell": {"a": 8.689, "b": 8.881, "c": 9.193}, "sites": [["Sc", "8l", 0, 0.2981, 0.2407], ["Sc", "8m", 0.1904, 0, 0.1729], ["Sc", "8n", 0.2822, 0.3162, 0], ["Co", "4g", 0, 0.1605, 0], ["Co", "4i", 0, 0, 0.3809], ["Ag", "2b", 0, 0.5, 0.5], ["Ag", "2d", 0.5, 0, 0.5]], "relaxed_in": "r²SCAN", "starting_structure": "a calculated one from the Alexandria database"}, "ground_state": {"method": "r²SCAN", "program": "dft", "energy_above_hull_meV_per_atom": 46, "magnetic_order": "antiferromagnetic", "kind_of_order_is_decided_in_this_method": false}, "notes_on_the_results": {"notes": ["In the calculated order, spins are parallel out to 3.78 Å, and opposed in all of the Co1–Co2 pairs at 5.40 Å and in none at 5.87 Å. An element's sites are numbered as they come in the structure. The real crystal's pattern can be another.", "It isn't an altermagnet, since a translation takes one spin's atoms to the other's, which makes the two spins' bands the same at every k-point. None of the orders that were searched is one.", "The remaining notes are on the crystal's structure and ground state.", "The magnetic order is undecided, since the lowest states are too close to rank with confidence."]}}